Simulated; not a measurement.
{"formula": "Ba2Au3Sb", "space_group": "Fmmm", "property": "Mössbauer parameters", "of": {"nucleus": "121Sb"}, "method": {"name": "r²SCAN", "program": "dft", "known_error": "In our tests its isomer shifts missed 16 measured ones by 0.5 mm/s on average, and its quadrupole couplings missed 83 measured ones of various elements, three of them Sb's, by 10% in the median."}, "notes": ["The parameters are for atoms at rest. Velocities are for the γ ray of 37.13 keV. The coupling is eQVzz, for the ground level's tabulated quadrupole moment Q of −543 mb (Stone, IAEA, INDC(NDS)-0833, 2021).", "The isomer shift is against InSb, from the density at the nucleus by a straight line that is fitted to the measured shifts of 16 sites. In our tests that line put InSb itself at +0.47 mm/s, and not at zero. How well it ranks similar crystals hasn't been tested.", "Spin–orbit coupling is left out, which can move the gradients at and beside Au and Sb. In our tests it moved some heavy elements' by next to nothing, and Bi's in Bi₂Se₃ by over half."], "structure": {"cell": {"a": 8.882, "b": 9.66, "c": 16.786}, "sites": [["Ba", "8f", 0.25, 0.25, 0.25], ["Ba", "8g", 0.2366, 0, 0], ["Au", "8i", 0, 0, 0.167], ["Au", "16m", 0, 0.2499, 0.4171], ["Sb", "8i", 0, 0, 0.3351]], "relaxed_in": "r²SCAN", "starting_structure": "a calculated one from the Alexandria database"}, "values": {"sites": {"Sb": {"isomer_shift_mm_per_s": 0.37, "quadrupole_coupling_mm_per_s": 9.63, "Vzz_1e21_V_per_m2": -22.0, "asymmetry": 0.03, "Vzz_axis": "along a"}}}, "ground_state": {"method": "r²SCAN", "program": "dft", "energy_above_hull_meV_per_atom": 50, "magnetic_order": "none"}, "notes_on_the_results": {"notes": ["By Löwdin's projections, Sb's valence shell holds 1.61 s and 3.87 p electrons, of which the p orbital along the axis of Vzz holds 1.42 electrons, and the two across it 1.23 each on average. These counts move charge from anions to cations, so they compare only between sites with like neighbours, and to about 0.03 electron. In our tests an imbalance of under 0.2 electron followed the gradient poorly. In a few test crystals an s electron was worth about −19 mm/s of shift, and a p electron +1."]}, "run_times": {"this_property": ["r²SCAN single point with electric field gradients, 2 runs (12 atoms): 27 s (256 k-points) and 38 s (512 k-points) on 16 vCPUs (AMD EPYC).", "r²SCAN single point (12 atoms, 256 k-points): 15 s on 16 vCPUs (AMD EPYC).", "Together these used 21 vCPU-minutes."]}}